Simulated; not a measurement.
{"formula": "Ba11W4O23", "space_group": "P1", "property": "relaxed structure and formation energy", "method": {"name": "r²SCAN", "program": "dft", "known_error": "On oxides and halides in our tests, it missed measured formation enthalpies by 0.07 eV per atom and volumes by 1% on average. Its competing phases and elements may have used any of our builds. Put on one zero, their energies agreed within 0.13 meV per atom in nine of ten, but about one magnetic run in fifty ended in another state."}, "notes": ["DFT took every step of the relaxation. No distortion of lower symmetry was looked for, except any that an order of spins or orbitals brings, so the crystal may be unstable against one.", "The values with spin–orbit coupling rest on a further run, with no atom moved. All the others leave it out.", "The hull is built from a list of measured and predicted phases of these elements, in the same method. Most of those were relaxed by a learned potential and then loosely by DFT, which in a few left the potential's cell as it was.", "In our tests the cohesive energies of 22 transition metals missed by 0.4 eV per atom on average, and a compound carries its elements' errors in proportion.", "A label such as Ba1 counts that element's sites, in the structure's order.", "The formation energy is relative to bcc Ba, bcc W and O₂ molecules.", "In a wide-gap oxide of Ti, V, Nb, Ta, Mo or W, the gap in r²SCAN is typically 0 to 15% below the measured edge of absorption, by our tests."], "caution": "Some of these results are doubtful; see the notes after them.", "values": {"formation_energy_eV_per_atom": -2.937, "energy_above_hull_meV_per_atom": 5, "cohesive_energy_eV_per_atom": 6.08, "band_gap_eV": 3.58, "gap_is_direct": true, "least_direct_gap_eV": 3.58, "density_g_per_cm3": 6.64, "volume_Å3_per_atom": 17.2, "magnetic_order": "none", "formation_energy_with_spin_orbit_eV_per_atom": -2.932, "band_gap_with_spin_orbit_eV": 3.53, "least_direct_gap_with_spin_orbit_eV": 3.54, "dimensions_of_bonding": 3, "is_polar": true, "nearest_neighbours_Å": {"W–O": 1.82, "Ba–O": 2.51}, "neighbours": {"Ba1, Ba7, Ba12, Ba14 and Ba20": "9 O at 2.62 to 3.17 Å [more O from 3.59 Å]", "Ba2, Ba19 and Ba22": "8 O at 2.55 to 3.37 Å [more O from 3.50 Å]", "Ba3 and Ba21": "8 O at 2.58 to 3.34 Å [1 more O at 3.53 Å]", "Ba4": "7 O at 2.52 to 3.05 Å", "Ba5, Ba10, Ba16 and Ba18": "7 O at 2.51 to 3.25 Å [more O from 3.42 Å]", "Ba6": "7 O at 2.54 to 2.99 Å", "Ba8, Ba9 and Ba13": "9 O at 2.66 to 3.37 Å [more O from 3.99 Å]", "Ba11": "9 O (6 at 2.55 to 2.87 and 3 at 3.42 to 3.60 Å) and 2 W at 3.48 and 3.52 Å [1 more O at 4.17 Å]", "Ba15": "6 O at 2.59 to 2.98 Å [1 more O at 3.56 Å]", "Ba17": "8 O at 2.59 to 3.20 Å [1 more O at 3.39 Å]", "W1, W2, W4, W5, W6 and W7": "6 O at 1.91 to 1.96 Å [WO₆ octahedron, angles 87 to 93°]", "W3 and W8": "5 O at 1.82 to 1.91 Å [WO₅ trigonal bipyramid]", "O1, O4, O5, O8, O10, O11, O14, O17, O19, O20, O21, O23, O25, O26, O27, O32, O36, O42 and O43": "1 W at 1.82 to 1.96 Å and 3 Ba at 2.52 to 2.98 Å", "O2, O7, O9, O16, O18, O22, O30, O39 and O40": "1 W at 1.94 to 1.95 Å and 5 Ba at 2.63 to 3.25 Å", "O3 and O37": "1 W at 1.93 Å and 3 Ba at 2.55 to 2.66 Å", "O6, O34 and O35": "1 W at 1.86 to 1.94 Å and 4 Ba (3 at 2.54 to 2.91 and 1 at 3.15 to 3.27 Å)", "O12, O13, O15, O38 and O44": "1 W at 1.85 to 1.94 Å and 4 Ba at 2.65 to 3.13 Å", "O24": "1 W at 1.93 Å and 5 Ba (3 at 2.55 to 2.96 and 2 at 3.37 to 3.43 Å)", "O28": "1 W at 1.84 Å and 4 Ba (3 at 2.84 to 3.04 and 1 at 3.60 Å)", "O29 and O41": "1 W at 1.91 Å and 4 Ba (2 at 2.56 to 2.58 and 2 at 2.94 to 3.17 Å)", "O31, O33 and O46": "1 W at 1.92 to 1.96 Å and 5 Ba (1 at 2.51 to 2.59 and 4 at 2.90 to 3.34 Å)", "O45": "1 W at 1.85 Å and 4 Ba at 2.74 to 3.37 Å"}, "shortest_distances_of_other_pairs_Å": {"Ba–Ba": 3.73}, "lowest_mixture_of_other_formulas": [{"formula": "Ba3WO6", "space_group": "P1", "share_of_atoms": 0.789, "formation_energy_eV_per_atom": -2.94, "structure_is_by_analogy": true}, {"formula": "Ba2WO5", "space_group": "Pnma", "share_of_atoms": 0.21, "formation_energy_eV_per_atom": -2.951, "structure_is_from": "the Materials Project"}], "energy_above_that_mixture_meV_per_atom": 5}, "structure": {"cell": {"a": 12.037, "b": 12.253, "c": 12.359, "alpha": 60.48, "beta": 60.45, "gamma": 60.98}, "sites": [["Ba", "1a", 0, 0, 0], ["Ba", "1a", 0.0097, 0.9262, 0.5585], ["Ba", "1a", 0.0139, 0.5412, 0.5652], ["Ba", "1a", 0.0753, 0.1545, 0.1951], ["Ba", "1a", 0.0914, 0.5957, 0.1914], ["Ba", "1a", 0.0986, 0.1622, 0.6096], ["Ba", "1a", 0.2273, 0.767, 0.7845], ["Ba", "1a", 0.2274, 0.7868, 0.2522], ["Ba", "1a", 0.222, 0.2249, 0.8208], ["Ba", "1a", 0.3398, 0.1974, 0.2483], ["Ba", "1a", 0.3875, 0.5225, 0.5822], ["Ba", "1a", 0.4942, 0.5147, 1.0007], ["Ba", "1a", 0.4862, 0.9486, 0.56], ["Ba", "1a", 0.4986, 0.9649, 0.0317], ["Ba", "1a", 0.6213, 0.1531, 0.6222], ["Ba", "1a", 0.6511, 0.5637, 0.2038], ["Ba", "1a", 0.7243, 0.2137, 0.2356], ["Ba", "1a", 0.6627, 0.5703, 0.6161], ["Ba", "1a", 0.7144, 0.2157, 0.8433], ["Ba", "1a", 0.7175, 0.7442, 0.8085], ["Ba", "1a", 0.7251, 0.8121, 0.2447], ["Ba", "1a", 1.0028, 0.5286, 0.9675], ["W", "1a", 0.3587, 0.3679, 0.9142], ["W", "1a", 0.3589, 0.8706, 0.9078], ["W", "1a", 0.3692, 0.3677, 0.4036], ["W", "1a", 0.3665, 0.8574, 0.4085], ["W", "1a", 0.8528, 0.8765, 0.4058], ["W", "1a", 0.8627, 0.873, 0.8999], ["W", "1a", 0.8629, 0.3729, 0.9006], ["W", "1a", 0.8802, 0.3684, 0.4011], ["O", "1a", 0.2579, 0.5222, 0.3254], ["O", "1a", 0.2476, -0.0175, 0.019], ["O", "1a", 0.252, 0.5292, 0.8163], ["O", "1a", 0.3311, 0.2119, 0.4754], ["O", "1a", 0.2891, 0.4368, 0.0548], ["O", "1a", 0.2384, -0.0469, 0.5306], ["O", "1a", 0.2367, 0.7673, 1.0141], ["O", "1a", 0.246, 0.7604, 0.4717], ["O", "1a", 0.2512, -0.0133, 0.792], ["O", "1a", 0.2099, 0.3019, -0.0021], ["O", "1a", 0.0061, 0.4474, 0.8113], ["O", "1a", 0.2894, -0.0148, 0.2705], ["O", "1a", 0.5174, 0.3743, 0.407], ["O", "1a", 0.2663, 0.3947, 0.5694], ["O", "1a", 0.4454, 0.7278, 0.5459], ["O", "1a", 0.4646, 0.7543, 0.0252], ["O", "1a", 0.5032, 0.4424, 0.8238], ["O", "1a", 0.4783, -0.023, 0.8019], ["O", "1a", 0.4289, 0.2934, 0.7761], ["O", "1a", 0.467, 0.2064, 0.0071], ["O", "1a", 0.4718, 0.3312, 0.2434], ["O", "1a", 0.469, 0.7585, 0.7989], ["O", "1a", 0.4834, -0.0421, 0.3414], ["O", "1a", 0.4999, 0.7565, 0.2917], ["O", "1a", 0.8314, 0.3139, 0.3157], ["O", "1a", 0.7037, 0.0171, 0.473], ["O", "1a", 0.7292, 0.7828, 0.4745], ["O", "1a", 0.737, 0.3424, 0.5541], ["O", "1a", 0.7449, -0.0191, 0.0098], ["O", "1a", 0.7509, 0.7591, 0.007], ["O", "1a", 0.7551, -0.018, 0.7828], ["O", "1a", 0.7188, 0.3004, 0.9931], ["O", "1a", 0.7648, 0.4861, 1.0091], ["O", "1a", 0.775, 0.5141, 0.7737], ["O", "1a", 0.857, 0.5337, 0.2698], ["O", "1a", 0.8173, 0.9712, 0.2416], ["O", "1a", 0.8933, 0.7836, 0.5676], ["O", "1a", 0.9412, 0.4307, 0.4702], ["O", "1a", 0.9737, 0.7696, 0.0119], ["O", "1a", 0.9718, -0.0103, 0.7909], ["O", "1a", 0.9795, 0.7614, 0.7939], ["O", "1a", 0.9813, 0.9642, 0.3402], ["O", "1a", 0.9966, 0.7407, 0.3335], ["O", "1a", 0.954, 0.2344, 1.0261], ["O", "1a", 1.0413, 0.2308, 0.387], ["O", "1a", 0.9569, 0.26, 0.7953]], "relaxed_in": "r²SCAN", "before_relaxation": {"source": "a calculated one from the Materials Project", "space_group": "P1", "cell": {"a": 12.283, "b": 12.459, "c": 12.537, "alpha": 61.01, "beta": 60.94, "gamma": 62.03}, "sites": [["Ba", "1a", 0, 0, 0], ["Ba", "1a", 0.0004, 0.9583, 0.5598], ["Ba", "1a", 0.0203, 0.5736, 0.5556], ["Ba", "1a", 0.0709, 0.1598, 0.1748], ["Ba", "1a", 0.0875, 0.6083, 0.2087], ["Ba", "1a", 0.1419, 0.2012, 0.5997], ["Ba", "1a", 0.2211, 0.7902, 0.7729], ["Ba", "1a", 0.2232, 0.8006, 0.2635], ["Ba", "1a", 0.2314, 0.2613, 0.8151], ["Ba", "1a", 0.2993, 0.233, 0.2402], ["Ba", "1a", 0.3914, 0.553, 0.5665], ["Ba", "1a", 0.4451, 0.5586, 0.9965], ["Ba", "1a", 0.4766, 0.978, 0.5551], ["Ba", "1a", 0.4832, 0.9924, 0.0357], ["Ba", "1a", 0.5865, 0.1884, 0.5976], ["Ba", "1a", 0.6014, 0.5869, 0.2014], ["Ba", "1a", 0.6227, 0.1971, 0.2522], ["Ba", "1a", 0.634, 0.6279, 0.6311], ["Ba", "1a", 0.6887, 0.2388, 0.8319], ["Ba", "1a", 0.7032, 0.7854, 0.805], ["Ba", "1a", 0.7118, 0.8401, 0.2394], ["Ba", "1a", 0.9881, 0.5656, 0.9843], ["W", "1a", 0.346, 0.4006, 0.9081], ["W", "1a", 0.3473, 0.8998, 0.9042], ["W", "1a", 0.3548, 0.4248, 0.3931], ["W", "1a", 0.3592, 0.8988, 0.3999], ["W", "1a", 0.8478, 0.9031, 0.4015], ["W", "1a", 0.8489, 0.9049, 0.8977], ["W", "1a", 0.8566, 0.4062, 0.8991], ["W", "1a", 0.8616, 0.3988, 0.423], ["O", "1a", 0.2069, 0.5742, 0.3377], ["O", "1a", 0.2196, 0.0108, 0.0122], ["O", "1a", 0.2224, 0.5009, 0.8133], ["O", "1a", 0.2329, 0.3553, 0.3838], ["O", "1a", 0.2332, 0.5027, 0.0272], ["O", "1a", 0.2357, 0.0084, 0.5109], ["O", "1a", 0.2359, 0.7844, 0.9998], ["O", "1a", 0.238, 0.801, 0.4827], ["O", "1a", 0.2501, 0.0003, 0.7807], ["O", "1a", 0.251, 0.274, 0.0228], ["O", "1a", 0.2562, 0.4218, 0.5747], ["O", "1a", 0.2771, 0.0144, 0.2641], ["O", "1a", 0.3792, 0.5919, 0.3575], ["O", "1a", 0.4169, 0.2258, 0.4746], ["O", "1a", 0.4394, 0.7792, 0.5365], ["O", "1a", 0.4458, 0.7942, 0.0253], ["O", "1a", 0.447, 0.5247, 0.796], ["O", "1a", 0.4556, 0.0136, 0.8075], ["O", "1a", 0.4562, 0.2974, 0.7928], ["O", "1a", 0.4684, 0.3062, 0.0068], ["O", "1a", 0.4678, 0.429, 0.2155], ["O", "1a", 0.4742, 0.7861, 0.7947], ["O", "1a", 0.4761, 0.0099, 0.3217], ["O", "1a", 0.4918, 0.8018, 0.2833], ["O", "1a", 0.5389, 0.3814, 0.4106], ["O", "1a", 0.7014, 0.0429, 0.4585], ["O", "1a", 0.7166, 0.8172, 0.4617], ["O", "1a", 0.7191, 0.3555, 0.555], ["O", "1a", 0.726, 0.0173, 0.0046], ["O", "1a", 0.735, 0.7951, 0.0013], ["O", "1a", 0.7542, 0.0077, 0.7737], ["O", "1a", 0.7548, 0.2996, 0.9869], ["O", "1a", 0.7814, 0.5385, 0.9743], ["O", "1a", 0.7825, 0.5389, 0.7672], ["O", "1a", 0.8228, 0.53, 0.2811], ["O", "1a", 0.827, 0.9959, 0.2286], ["O", "1a", 0.8768, 0.8106, 0.5698], ["O", "1a", 0.9188, 0.4591, 0.4857], ["O", "1a", 0.9473, 0.8, 0.0236], ["O", "1a", 0.9612, 0.0185, 0.7969], ["O", "1a", 0.9749, 0.7868, 0.7981], ["O", "1a", 0.9783, 0.982, 0.3501], ["O", "1a", 0.9797, 0.7656, 0.3354], ["O", "1a", 0.9828, 0.3344, 0.9848], ["O", "1a", 0.9896, 0.26, 0.3767], ["O", "1a", 0.9979, 0.3374, 0.768]]}}, "notes_on_the_results": {"notes": ["The crystal's relaxation moved far from the starting structure.", "Through its 6 to 9 O, each Ba shares faces with 0 to 5 Ba and 0 to 2 W, edges with 2 to 6 Ba and 0 to 3 W, and corners with 3 to 8 Ba and 1 to 6 W. Through its 5 to 6 O, each W shares faces with 0 to 8 Ba, edges with 0 to 6 Ba, and corners with 4 to 9 Ba.", "Started from a learned potential's guess instead, DFT ends with 66 of the 76 atoms over 0.15 Å from the places that are given, by up to 2.14 Å for O, in a cell that is strained by up to 3%. That is 447 meV higher for all 76 atoms together, though on another k-mesh.", "Another structure of this formula, one from the Materials Project in space group P1 too but with its atoms arranged differently, lies 43 meV per atom above the crystal.", "No moments survive from a start with parallel spins.", "The band gap is direct, at Γ. The valence bands are as high at a point near k = (−0.24, 0.39, 0.27), to within 0.01 eV. Here k is in the reciprocal axes of the conventional cell."]}, "run_times": {"relaxation_and_ground_state": ["The learned potential PET-MAD, first guess at the structure, which DFT may not use (76 atoms): 68 s on 4 vCPUs (AMD EPYC).", "r²SCAN single point, 2 runs (76 atoms): 5 s (12 k-points, spin-polarised) and 6 s (36 k-points) on one H100 GPU.", "r²SCAN single point, 3 runs (76 atoms): from 26 s (8 k-points) to 2.6 min (3×3×3 k-mesh) on 16 vCPUs, summing to 3.6 min.", "r²SCAN relaxation, 2 runs (76 atoms, 12 k-points): 6 s (4 steps) and 7 s (6 steps) on one H100 GPU.", "r²SCAN relaxation (76 atoms, 8 k-points, 29 steps): 3.1 min on 16 vCPUs (AMD EPYC).", "r²SCAN single point with band energies, 2 runs (76 atoms, 12 k-points): 81 s (bands at 30 k-points) and 2.7 min (bands at 49 k-points) on 16 vCPUs (AMD EPYC).", "r²SCAN+SOC single point with band energies (76 atoms, 8 k-points, bands at 12 k-points): 4.0 min on 16 vCPUs (AMD EPYC).", "Together these used 4.0 vCPU-hours and 23 s of an H100."]}}